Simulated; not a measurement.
{"material": "CuPd(110) on TaN-ended TaN(10−11) (tungsten carbide structure)", "family": "metal films on conducting carbides and nitrides", "design": {"metal": "CuPd(110)", "substrate": "theta-TaN(10-11):TaN"}, "interface": "CuPd(110) on TaN-ended TaN(10−11) (tungsten carbide structure)", "metal_structure": "caesium chloride", "model": "A clean film on a clean face, at 0 K. It is strained to a common cell with at least six of its atoms to a layer, and never to a smaller one or a multiple of that, even where the two lattices match, so it usually meets the face at many different sites. The work of adhesion is the work to part them, or twice the metal's surface energy if that is less. The contact angle follows from it by the Young–Dupré equation.", "method": "r²SCAN+rVV10 with PAW at 450 eV, in the DFT code. The learned potential PET-MAD searched for the face's reconstruction and the film's placing, and DFT relaxed the lowest that it found, with the ceramic's lower half held and the film's outer layers rigid. There is no dipole correction. Each material's crystal and surface energy, and an insulator's band edges, were calculated once beforehand, and aren't among this design's timed runs.", "check_against_measurements": {"summary": "The work of adhesion was compared with published wetting, mostly read at second hand (Samsonov 1980, Xiao 1996, Nicholas 1998, Frage 2002, and others). Nearly all is of liquid drops, whose works were divided by 0.78, the median ratio of the liquids' measured tensions to the calculated surface energies. Only six pairs on these crystals were scored, too few for a verdict. Changes between Ag, Cu, Co and Ni on TiN were 0.89 J/m² off, against 1.68 for predicting none. The one change of substrate was 2.7 J/m² off, against a single doubtful angle for Co on ZrN, so the least change is supported only for a change of metal. On TiN and TiC, Ag, Cu, Co and Sn came out 0.5 to 1.2 J/m² too high. Pairs that reacted in the laboratory or were disputed were left out, though some are allowed here, such as Co on TiC. The angle was not scored, and the height is unchecked. Those six are all on the rock salt structure. Two that were found later, Cu on Mo₂C and Ag on Ti₂SnC, were missed by 0.1 and 0.2 J/m². The second was calculated to wet fully, so its value is just twice silver's surface energy. The other structures are unchecked, as are films of Sb, Bi and compounds.", "properties": {"work of adhesion": {"bar": "missed, with an error in a change of 1.30 J/m² where at most 0.45 was allowed, on 4 independent changes where 8 were needed", "least_change_taken_as_resolved": "1.5 J/m²"}}}, "warnings": ["This face's ending names its highest atoms, or an ionic crystal's highest cation, which needn't make up its whole outer plane.", "The film is perfectly ordered, and none of its elements is let gather at a face. Its contact angle is only formal."], "work_of_adhesion_J_per_m2": 3.2, "work_to_part_J_per_m2": 3.2, "work_to_part_before_sides_relax_J_per_m2": 3.5, "work_to_part_by_PET_MAD_J_per_m2": 2.55, "given_back_as_sides_relax_J_per_m2": {"film": 0.16, "ceramic": 0.14}, "contact_angle_degrees": 50, "metal_surface_energy_J_per_m2": 1.95, "ceramic_surface_energy_mean_of_both_faces_J_per_m2": 3.71, "first_layer_above_highest_ceramic_atom_angstrom": 2.12, "first_layer_to_nearest_ceramic_atom": {"Cu–N": {"least_angstrom": 2.08, "mean_angstrom": 2.49, "film_atoms": 8, "film_atoms_near_the_least": 4, "near_means_within_angstrom": 0.35}, "Cu–Ta": {"least_angstrom": 2.54, "mean_angstrom": 2.71, "film_atoms": 8, "film_atoms_near_the_least": 8, "near_means_within_angstrom": 0.35}, "Pd–N": {"least_angstrom": 2.12, "mean_angstrom": 2.53, "film_atoms": 8, "film_atoms_near_the_least": 4, "near_means_within_angstrom": 0.35}, "Pd–Ta": {"least_angstrom": 2.54, "mean_angstrom": 2.71, "film_atoms": 8, "film_atoms_near_the_least": 7, "near_means_within_angstrom": 0.35}}, "in_the_top_angstrom_of_a_cell_of_the_bare_face": "1 N and 1 Ta", "area_angstrom2": 101.2, "film_principal_strains": [0.039, -0.0213], "angle_as_laid_between_film_shortest_in_plane_bond_and_face_shortest_repeat_degrees": 16.2, "k_mesh": [5, 2, 1], "crystals": ["TaN is indexed in P-6m2, with a = 2.930 Å, c = 2.880 Å, as DFT relaxed it. It started from the Crystallography Open Database's entry 1538016, which PET-MAD relaxed first.", "CuPd is indexed in Pm-3m, with a = 2.966 Å, as DFT relaxed it. It started from the Crystallography Open Database's entry 9008813, which PET-MAD relaxed first."], "structure_relaxed_by_PET_MAD": {"cell_angstrom": [[5.153, -2.737, 0.0], [6.057, 16.423, 0.0], [0.0, 0.0, 27.331]], "elements": ["N", "N", "N", "N", "N", "N", "N", "N", "N", "Ta", "Ta", "Ta", "Ta", "Ta", "Ta", "Ta", "Ta", "Ta", "N", "N", "N", "N", "N", "N", "N", "N", "N", "Ta", "Ta", "Ta", "Ta", "Ta", "Ta", "Ta", "Ta", "Ta", "N", "N", "N", "N", "N", "N", "N", "N", "N", "Ta", "Ta", "Ta", "Ta", "Ta", "Ta", "Ta", "Ta", "Ta", "N", "N", "N", "N", "N", "N", "N", "N", "N", "Ta", "Ta", "Ta", "Ta", "Ta", "Ta", "Ta", "Ta", "Ta", "N", "N", "N", "N", "N", "N", "N", "N", "N", "Ta", "Ta", "Ta", "Ta", "Ta", "Ta", "Ta", "Ta", "Ta", "Pd", "Pd", "Pd", "Pd", "Pd", "Pd", "Pd", "Pd", "Cu", "Cu", "Cu", "Cu", "Cu", "Cu", "Cu", "Cu", "Pd", "Pd", "Pd", "Pd", "Pd", "Pd", "Pd", "Pd", "Cu", "Cu", "Cu", "Cu", "Cu", "Cu", "Cu", "Cu", "Pd", "Pd", "Pd", "Pd", "Pd", "Pd", "Pd", "Pd", "Cu", "Cu", "Cu", "Cu", "Cu", "Cu", "Cu", "Cu", "Pd", "Pd", "Pd", "Pd", "Pd", "Pd", "Pd", "Pd", "Cu", "Cu", "Cu", "Cu", "Cu", "Cu", "Cu", "Cu"], "positions_angstrom": [[5.03, 11.336, 13.276], [7.115, 5.854, 13.268], [6.078, 8.629, 13.28], [3.051, 5.856, 13.285], [5.064, 0.378, 13.301], [4.046, 3.112, 13.267], [0.993, 0.372, 13.269], [9.137, 11.329, 13.293], [8.086, 14.034, 13.294], [7.197, 12.139, 13.134], [4.112, 9.431, 13.165], [8.244, 9.413, 13.139], [5.172, 6.692, 13.142], [2.107, 3.933, 13.175], [6.241, 3.946, 13.169], [3.11, 1.211, 13.151], [6.143, 14.884, 13.161], [4.184, -1.533, 13.183], [6.15, 13.324, 11.516], [8.235, 7.849, 11.517], [7.197, 10.587, 11.51], [4.134, 7.859, 11.518], [6.225, 2.37, 11.534], [5.178, 5.11, 11.52], [2.096, 2.369, 11.522], [10.254, 13.321, 11.528], [3.14, -0.361, 11.519], [5.149, 11.376, 11.184], [7.234, 5.9, 11.182], [6.192, 8.642, 11.187], [3.133, 5.897, 11.192], [5.202, 0.424, 11.205], [4.176, 3.16, 11.189], [1.102, 0.421, 11.18], [9.254, 11.368, 11.186], [8.21, 14.107, 11.191], [9.289, 9.816, 9.588], [6.222, 7.081, 9.586], [5.18, 9.818, 9.59], [7.269, 4.339, 9.588], [4.206, 1.605, 9.595], [3.162, 4.34, 9.593], [5.246, -1.128, 9.591], [8.246, 12.555, 9.591], [7.197, 15.288, 9.588], [6.198, 13.341, 9.279], [8.287, 7.867, 9.279], [7.242, 10.604, 9.279], [4.179, 7.867, 9.279], [6.268, 2.392, 9.279], [5.224, 5.13, 9.279], [2.16, 2.392, 9.279], [10.306, 13.341, 9.279], [3.204, -0.345, 9.279], [6.248, 11.792, 7.664], [8.338, 6.318, 7.664], [7.293, 9.055, 7.664], [4.23, 6.318, 7.664], [6.319, 0.843, 7.664], [5.274, 3.58, 7.664], [2.211, 0.843, 7.664], [10.357, 11.792, 7.664], [9.312, 14.529, 7.664], [9.337, 9.835, 7.373], [6.273, 7.097, 7.373], [5.229, 9.835, 7.373], [7.318, 4.36, 7.373], [4.254, 1.623, 7.373], [3.21, 4.36, 7.373], [5.299, -1.114, 7.373], [8.292, 12.572, 7.373], [7.248, 15.309, 7.373], [4.27, 11.036, 5.837], [6.359, 5.562, 5.837], [5.314, 8.299, 5.837], [2.251, 5.562, 5.837], [4.34, 0.087, 5.837], [3.295, 2.825, 5.837], [0.232, 0.087, 5.837], [8.378, 11.036, 5.837], [7.333, 13.774, 5.837], [6.268, 11.799, 5.5], [8.358, 6.325, 5.5], [7.313, 9.062, 5.5], [4.25, 6.325, 5.5], [6.339, 0.85, 5.5], [5.294, 3.588, 5.5], [2.231, 0.85, 5.5], [10.377, 11.799, 5.5], [9.332, 14.537, 5.5], [8.393, 10.811, 15.472], [10.527, 14.319, 15.671], [12.699, 18.295, 15.608], [14.889, 21.935, 15.489], [10.892, 9.265, 15.384], [13.2, 13.265, 15.249], [15.305, 16.776, 15.465], [17.428, 20.533, 15.59], [8.525, 8.112, 15.513], [10.809, 11.827, 15.638], [12.9, 15.763, 15.42], [15.058, 19.358, 15.292], [11.298, 6.664, 15.268], [13.24, 10.695, 15.425], [15.698, 14.17, 15.378], [12.479, 20.799, 15.675], [7.231, 8.661, 17.606], [9.377, 12.458, 17.627], [11.554, 16.144, 17.617], [13.758, 19.916, 17.641], [9.845, 7.287, 17.552], [11.962, 10.964, 17.657], [14.178, 14.804, 17.522], [16.235, 18.604, 17.63], [9.583, 9.853, 17.588], [11.876, 13.537, 17.616], [13.932, 17.326, 17.613], [16.079, 21.157, 17.637], [12.158, 8.447, 17.569], [14.218, 12.275, 17.568], [11.309, 18.76, 17.66], [13.541, 22.486, 17.651], [8.342, 10.565, 19.733], [10.5, 14.329, 19.733], [12.658, 18.092, 19.733], [14.817, 21.856, 19.733], [10.918, 9.196, 19.733], [13.076, 12.96, 19.733], [15.235, 16.724, 19.733], [17.393, 20.488, 19.733], [8.551, 7.999, 19.733], [10.709, 11.763, 19.733], [12.867, 15.526, 19.733], [15.026, 19.29, 19.733], [11.127, 6.63, 19.733], [13.286, 10.394, 19.733], [15.444, 14.158, 19.733], [12.449, 20.659, 19.733], [7.262, 8.683, 21.83], [9.421, 12.447, 21.83], [11.579, 16.211, 21.83], [13.738, 19.974, 21.83], [9.839, 7.314, 21.83], [11.997, 11.078, 21.83], [14.156, 14.842, 21.83], [16.314, 18.606, 21.83], [9.63, 9.881, 21.831], [11.788, 13.644, 21.831], [13.946, 17.408, 21.831], [16.105, 21.172, 21.831], [12.206, 8.512, 21.831], [14.365, 12.276, 21.831], [11.37, 18.777, 21.831], [13.528, 22.54, 21.831]]}, "structure_relaxed_by_DFT": {"cell_angstrom": [[5.153, -2.737, 0.0], [6.057, 16.423, 0.0], [0.0, 0.0, 27.331]], "elements": ["N", "N", "N", "N", "N", "N", "N", "N", "N", "Ta", "Ta", "Ta", "Ta", "Ta", "Ta", "Ta", "Ta", "Ta", "N", "N", "N", "N", "N", "N", "N", "N", "N", "Ta", "Ta", "Ta", "Ta", "Ta", "Ta", "Ta", "Ta", "Ta", "N", "N", "N", "N", "N", "N", "N", "N", "N", "Ta", "Ta", "Ta", "Ta", "Ta", "Ta", "Ta", "Ta", "Ta", "N", "N", "N", "N", "N", "N", "N", "N", "N", "Ta", "Ta", "Ta", "Ta", "Ta", "Ta", "Ta", "Ta", "Ta", "N", "N", "N", "N", "N", "N", "N", "N", "N", "Ta", "Ta", "Ta", "Ta", "Ta", "Ta", "Ta", "Ta", "Ta", "Pd", "Pd", "Pd", "Pd", "Pd", "Pd", "Pd", "Pd", "Cu", "Cu", "Cu", "Cu", "Cu", "Cu", "Cu", "Cu", "Pd", "Pd", "Pd", "Pd", "Pd", "Pd", "Pd", "Pd", "Cu", "Cu", "Cu", "Cu", "Cu", "Cu", "Cu", "Cu", "Pd", "Pd", "Pd", "Pd", "Pd", "Pd", "Pd", "Pd", "Cu", "Cu", "Cu", "Cu", "Cu", "Cu", "Cu", "Cu", "Pd", "Pd", "Pd", "Pd", "Pd", "Pd", "Pd", "Pd", "Cu", "Cu", "Cu", "Cu", "Cu", "Cu", "Cu", "Cu"], "positions_angstrom": [[5.022, 11.334, 13.262], [7.071, 5.817, 13.262], [6.033, 8.631, 13.276], [3.056, 5.832, 13.269], [5.044, 0.36, 13.296], [4.057, 3.111, 13.252], [0.954, 0.354, 13.277], [9.119, 11.31, 13.274], [8.058, 14.012, 13.288], [7.219, 12.139, 13.104], [4.121, 9.442, 13.15], [8.274, 9.404, 13.115], [5.18, 6.705, 13.124], [2.14, 3.929, 13.14], [6.27, 3.924, 13.139], [3.144, 1.234, 13.12], [6.155, 14.886, 13.147], [4.197, -1.522, 13.148], [6.151, 13.32, 11.517], [8.232, 7.847, 11.51], [7.195, 10.589, 11.505], [4.134, 7.855, 11.515], [6.234, 2.37, 11.525], [5.185, 5.107, 11.517], [2.105, 2.369, 11.512], [10.256, 13.32, 11.53], [3.139, -0.361, 11.518], [5.148, 11.37, 11.175], [7.229, 5.895, 11.183], [6.19, 8.639, 11.183], [3.138, 5.896, 11.178], [5.206, 0.421, 11.199], [4.185, 3.157, 11.177], [1.104, 0.421, 11.183], [9.255, 11.368, 11.177], [8.204, 14.104, 11.188], [9.293, 9.82, 9.585], [6.228, 7.08, 9.589], [5.184, 9.816, 9.588], [7.273, 4.345, 9.588], [4.209, 1.604, 9.592], [3.168, 4.341, 9.59], [5.252, -1.129, 9.596], [8.248, 12.556, 9.59], [7.202, 15.293, 9.592], [6.198, 13.341, 9.279], [8.287, 7.867, 9.279], [7.242, 10.604, 9.279], [4.179, 7.867, 9.279], [6.268, 2.392, 9.279], [5.224, 5.13, 9.279], [2.16, 2.392, 9.279], [10.306, 13.341, 9.279], [3.204, -0.345, 9.279], [6.248, 11.792, 7.664], [8.338, 6.318, 7.664], [7.293, 9.055, 7.664], [4.23, 6.318, 7.664], [6.319, 0.843, 7.664], [5.274, 3.58, 7.664], [2.211, 0.843, 7.664], [10.357, 11.792, 7.664], [9.312, 14.529, 7.664], [9.337, 9.835, 7.373], [6.273, 7.097, 7.373], [5.229, 9.835, 7.373], [7.318, 4.36, 7.373], [4.254, 1.623, 7.373], [3.21, 4.36, 7.373], [5.299, -1.114, 7.373], [8.292, 12.572, 7.373], [7.248, 15.309, 7.373], [4.27, 11.036, 5.837], [6.359, 5.562, 5.837], [5.314, 8.299, 5.837], [2.251, 5.562, 5.837], [4.34, 0.087, 5.837], [3.295, 2.825, 5.837], [0.232, 0.087, 5.837], [8.378, 11.036, 5.837], [7.333, 13.774, 5.837], [6.268, 11.799, 5.5], [8.358, 6.325, 5.5], [7.313, 9.062, 5.5], [4.25, 6.325, 5.5], [6.339, 0.85, 5.5], [5.294, 3.588, 5.5], [2.231, 0.85, 5.5], [10.377, 11.799, 5.5], [9.332, 14.537, 5.5], [8.362, 10.856, 15.389], [10.489, 14.281, 15.601], [12.63, 18.366, 15.514], [14.863, 21.935, 15.43], [10.838, 9.246, 15.316], [13.18, 13.349, 15.149], [15.276, 16.774, 15.374], [17.36, 20.565, 15.56], [8.467, 8.101, 15.467], [10.798, 11.802, 15.616], [12.892, 15.841, 15.386], [14.994, 19.365, 15.229], [11.303, 6.658, 15.21], [13.184, 10.756, 15.356], [15.681, 14.149, 15.344], [12.42, 20.846, 15.636], [7.21, 8.684, 17.548], [9.345, 12.485, 17.546], [11.521, 16.152, 17.552], [13.722, 19.948, 17.558], [9.821, 7.312, 17.468], [11.94, 10.964, 17.592], [14.145, 14.834, 17.447], [16.188, 18.62, 17.56], [9.555, 9.885, 17.507], [11.842, 13.54, 17.549], [13.892, 17.361, 17.514], [16.041, 21.183, 17.583], [12.138, 8.464, 17.488], [14.192, 12.313, 17.471], [11.278, 18.778, 17.587], [13.514, 22.512, 17.578], [8.302, 10.568, 19.641], [10.461, 14.332, 19.641], [12.619, 18.095, 19.641], [14.777, 21.859, 19.641], [10.879, 9.199, 19.641], [13.037, 12.963, 19.641], [15.195, 16.727, 19.641], [17.354, 20.49, 19.641], [8.511, 8.002, 19.641], [10.67, 11.766, 19.641], [12.828, 15.529, 19.641], [14.986, 19.293, 19.641], [11.088, 6.633, 19.641], [13.246, 10.397, 19.641], [15.404, 14.161, 19.641], [12.41, 20.662, 19.641], [7.223, 8.686, 21.738], [9.381, 12.45, 21.738], [11.54, 16.214, 21.738], [13.698, 19.977, 21.738], [9.8, 7.318, 21.738], [11.958, 11.081, 21.738], [14.116, 14.845, 21.738], [16.275, 18.609, 21.738], [9.59, 9.884, 21.738], [11.749, 13.647, 21.738], [13.907, 17.411, 21.738], [16.066, 21.175, 21.738], [12.167, 8.515, 21.738], [14.325, 12.279, 21.738], [11.331, 18.78, 21.738], [13.489, 22.543, 21.738]]}, "run_times": ["search of a film's placings with PET-MAD (154 atoms): 68 s on 16 vCPUs (Intel Xeon).", "r²SCAN+rVV10 relaxation of a slab, 5 runs (64 to 154 atoms): 73 to 1,189 s each on 16 vCPUs (AMD EPYC, Intel Xeon)."]}